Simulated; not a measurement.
{"formula": "La6Sn2BiSe3", "space_group": "C2/m", "property": "orbital make-up of the electronic states", "method": {"name": "r²SCAN+rVV10, with Löwdin's projections of the states", "program": "our DFT code", "known_error": "In our tests on 61 crystals, our DFT code and VASP agreed within 0.05 eV on a centre and 1 point on a share nine times in ten, but another choice of orbitals often changes a share by 10 to 60% of itself, and typically moves a centre by 0.1 eV, or by 0.3 for an early metal's d and 0.7 for a metal's p."}, "notes": ["Our DFT code projects the states on free atoms' orbitals, made orthogonal by Löwdin's method, and our own script averages over energy, so counts and shares are approximate.", "A shell's centre is the mean energy of the middle 80% of its filled states, over all its element's atoms, and its marks are the means around their 10% and 90% points. Its count includes its share of the bonds, so a formally empty shell has one too.", "Energies are from the Fermi level, and states are counted down to −12 eV, or −17 for La 5d, Sn 5s, Sn 5p, Bi 6s, Bi 6p and Se 4p. A shell may have gaps between its marks, so its centre is a mean and needn't be a level. Weight in a distant band can pull a mark far out, and the centre too.", "Densities of states are of both spins, and are converged to about 5%, except beside narrow peaks and in dips. Those at the Fermi level are averaged over about 0.1 eV, so beside a steep edge they take in its tail.", "The rest of the states lies in shells that aren't named, such as most elements' outer s, or in no orbital, as between the atoms. Most metals' empty p shells aren't projected on, so their neighbours' counts and shares take in part of that weight.", "The d shell of La is wide enough to take in part of the neighbours' states, so its weight in the filled states and at the Fermi level can be too high.", "The f shell of La is empty in the free atom, so its count is mixed in from other states, and its weight in the filled states and at the Fermi level depends much on the projection.", "These states are calculated without spin–orbit coupling, which would split Bi 6p, Se 4p and Sn 5p."], "structure": {"cell": {"a": 19.522, "b": 4.513, "c": 8.953, "beta": 102.37}, "sites": [["La", "4i", 0.1659, 0, 0.5864], ["La", "4i", 0.1701, 0, 0.0828], ["La", "4i", 0.4998, 0, 0.2589], ["Sn", "4i", 0.3338, 0, 0.6676], ["Bi", "2a", 0, 0, 0], ["Se", "2c", 0, 0, 0.5], ["Se", "4i", 0.3345, 0, 0.1663]], "relaxed_in": "r²SCAN+rVV10", "starting_structure": "a calculated one from the Alexandria database"}, "values": {"filled_shells": {"La 5d": {"electrons_per_atom": 2.0, "centre_eV": -2.44, "lower_mark_eV": null, "upper_mark_eV": -0.6}, "La 4f": {"electrons_per_atom": 0.2, "centre_eV": -1.77, "lower_mark_eV": -4.3, "upper_mark_eV": -0.3}, "Sn 5s": {"electrons_per_atom": 1.3, "centre_eV": -6.69, "lower_mark_eV": -6.9, "upper_mark_eV": -5.8}, "Sn 5p": {"electrons_per_atom": 3.0, "centre_eV": -1.17, "lower_mark_eV": -2.0, "upper_mark_eV": -0.6}, "Bi 6s": {"electrons_per_atom": 1.5, "centre_eV": -10.63, "lower_mark_eV": -10.7, "upper_mark_eV": -10.6}, "Bi 6p": {"electrons_per_atom": 3.6, "centre_eV": -2.1, "lower_mark_eV": -2.8, "upper_mark_eV": -1.4}, "Se 4p": {"electrons_per_atom": 4.6, "centre_eV": -4.0, "lower_mark_eV": -4.5, "upper_mark_eV": -3.3}}, "states_at_the_fermi_level_per_eV_per_atom": 0.26, "mean_states_per_eV_per_atom_in_ranges_from_the_fermi_level": {"−1.5 to 0 eV": 0.66, "−0.3 to 0 eV": 0.23, "0 to 0.3 eV": 0.37, "0 to 1.5 eV": 0.75}, "shares_at_the_fermi_level_percent": {"La 5d": 67, "La 4f": 11, "Sn 5p": 11, "Se 4p": 4, "Bi 6p": 2, "the rest": 4}, "states_at_the_fermi_level_per_eV_per_atom_of_its_element": {"La 5d": 0.35, "La 4f": 0.056, "Sn 5s": 0.001, "Sn 5p": 0.17, "Bi 6s": 0.001, "Bi 6p": 0.075, "Se 4p": 0.041}}, "ground_state": {"method": "r²SCAN+rVV10", "program": "our DFT code", "energy_above_hull_meV_per_atom": 27, "magnetic_order": "none"}, "notes_on_the_results": {"notes": ["Part of La 5d lies far down, among the s bands, which pull its lower mark down to −7.2 eV, so that isn't given as a value.", "Within 1.5 eV of the Fermi level the density of states, per eV and atom and averaged over about 0.1 eV, is highest (1.70) at the upper end of that range. Within 1.5 eV of the Fermi level it is lowest (0.19) at −0.30 eV."]}, "run_times": {"this_property": ["Our DFT code, r²SCAN+rVV10 single point with density of states (12 atoms, 256 k-points, 1,800-point k-mesh for the density of states): 1.9 min on 16 vCPUs (AMD EPYC)."]}}